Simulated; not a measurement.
{"formula": "Sc2NiAs", "space_group": "Amm2", "property": "electric field gradients and quadrupole couplings", "method": {"name": "r²SCAN", "program": "our DFT code", "known_error": "In our tests on 74 crystals, 83 quadrupole couplings of various elements lay typically 10% from the measured ones, and within 25% four times in five, though small ones can be far off."}, "notes": ["The gradients are for atoms at rest. Vzz is the tensor's principal value of largest size. A coupling is the size of eQVzz/h, for the isotope's tabulated quadrupole moment Q (Stone, IAEA, INDC(NDS)-0833, 2021). A site's number counts its element's sites in the structure's order.", "The gradient at Ni is less sure than the known error says. In our repeats of gradients over 0.3 × 10²¹ V/m² that passed our other checks, our DFT code's and VASP's sizes differed by over a quarter at 17 of 48 sites of Ni and 12 of 44 of Ir, against 4% of all others."], "caution": "Some of these results are doubtful; see the notes after them.", "values": {"sites": {"Sc1": {"Vzz_1e21_V_per_m2": -2.95, "asymmetry": 0.24, "isotope": "45Sc", "quadrupole_coupling_size_MHz": 15.7, "highest_NQR_line_MHz": 3.35}, "Sc2": {"Vzz_1e21_V_per_m2": -2.52, "asymmetry": 0.86, "isotope": "45Sc", "quadrupole_coupling_size_MHz": 13.4, "highest_NQR_line_MHz": 2.65}, "Ni": {"Vzz_1e21_V_per_m2": -1.36, "asymmetry": 0.54, "isotope": "61Ni", "quadrupole_coupling_size_MHz": 5.32, "highest_NQR_line_MHz": 2.79}, "As": {"Vzz_1e21_V_per_m2": -4.36, "asymmetry": 0.2, "Vzz_axis": "along b", "isotope": "75As", "quadrupole_coupling_size_MHz": 32.8, "highest_NQR_line_MHz": 16.5}}}, "structure": {"cell": {"a": 3.835, "b": 3.705, "c": 9.939}, "sites": [["Sc", "2a", 0, 0, 0], ["Sc", "2b", 0.5, 0, 0.2857], ["Ni", "2a", 0, 0, 0.7297], ["As", "2b", 0.5, 0, 0.5705]], "relaxed_in": "r²SCAN", "starting_structure": "a calculated one from the Alexandria database"}, "ground_state": {"method": "r²SCAN", "program": "our DFT code", "energy_above_hull_meV_per_atom": 36, "magnetic_order": "none"}, "notes_on_the_results": {"notes": ["By Löwdin's projections, As's p orbital along the axis of Vzz holds 1.41 electrons, and the two across it 1.39 each on average. These counts move charge from anions to cations, so they compare only between sites with like neighbours, and to about 0.03 electron. In our tests an imbalance of under 0.2 electron followed the gradient poorly.", "At Sc1, Sc2 and Ni, a coarser mesh of k-points may change the gradient by up to a quarter, or by 0.04 × 10²¹ V/m² where it is small.", "Where the asymmetry is near 1, Vzz's sign and axis say little."]}, "run_times": {"this_property": ["Our DFT code, r²SCAN single point with electric field gradients, 2 runs (4 atoms): 23 s (5,760 k-points) and 48 s (14,400 k-points) on 16 vCPUs (AMD EPYC).", "Our DFT code, r²SCAN single point (4 atoms, 3,240 k-points): 58 s on 4 vCPUs (AMD EPYC).", "Together these used 23 vCPU-minutes."]}}